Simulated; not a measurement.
{"formula": "Cu2InSnSe4", "space_group": "I-42m", "property": "Bader charges", "method": {"name": "r²SCAN+rVV10, with Bader's analysis of the density", "program": "our DFT code", "known_error": "In our tests on over 100 crystals, our DFT code's and VASP's mean charges of an element differed by 0.01 e in the median, and by about 0.3 e at most, in perchlorates, where our DFT code's match a calculation with all the electrons."}, "notes": ["A Bader charge is not an oxidation state: in a salt it's usually smaller, and in an alloy it also counts how the atoms share the space.", "Our own script averages the atoms' charges, and gives any maximum of the density on a bond between two like atoms of a non-metal or metalloid to those atoms.", "Electrons between the atoms, as in an electride, count as an atom's unless the density has a maximum there.", "The values leave out spin–orbit coupling."], "values": {"mean_charges_e": {"Cu": 0.42, "In": 1.08, "Sn": 1.0, "Se": -0.73}, "mean_basin_volumes_Å3": {"Cu": 15.7, "In": 21.5, "Sn": 25.7, "Se": 30.6}}, "structure": {"cell": {"a": 5.926, "c": 11.44}, "sites": [["Cu", "4d", 0, 0.5, 0.25], ["In", "2a", 0, 0, 0], ["Sn", "2b", 0, 0, 0.5], ["Se", "8i", 0.241, 0.241, 0.1445]], "relaxed_in": "r²SCAN+rVV10", "starting_structure": "a calculated one from the Alexandria database"}, "ground_state": {"method": "r²SCAN+rVV10", "program": "our DFT code", "energy_above_hull_meV_per_atom": 85, "magnetic_order": "none"}, "run_times": {"this_property": ["Our DFT code, r²SCAN+rVV10 single point with Bader charges (8 atoms, 432 k-points): 44 s on 4 vCPUs (AMD EPYC)."]}}